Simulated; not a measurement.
{"formula": "TlPb2YBr8", "space_group": "P2/m", "property": "spin–orbit splittings at the band edges", "method": {"name": "r²SCAN with spin–orbit coupling", "program": "dft", "known_error": "In our tests on 11 semiconductors with no atom heavier than tellurium, r²SCAN's split-off energies were typically 5% under the measured ones (in Carrier and Wei, arXiv:cond-mat/0403409), while its gaps are usually too narrow, and its spin splittings have had only one test against measurement (Sakano et al., arXiv:1205.3005)."}, "notes": ["The bands, and so the gap, were made self-consistent with spin–orbit coupling, with no atom moved.", "The crystal has an inversion, which with time reversal keeps every level twofold, so no band's spins are split.", "The ground state's gap with the coupling is from another run, whose band edges were sought in another way.", "Coordinates of k are in the reciprocal axes of the conventional cell.", "The remaining notes are on the crystal's structure and ground state.", "The gap of a halide in r²SCAN+rVV10 is typically 25 to 35% too narrow, by our tests.", "With spin–orbit coupling a gap in r²SCAN+rVV10 is usually too narrow, so it needn't be nearer the real one than the gap without."], "structure": {"cell": {"a": 6.733, "b": 9.066, "c": 7.085, "beta": 90.71}, "sites": [["Tl", "1a", 0, 0, 0], ["Pb", "2l", 0.5, 0.2499, 0.5], ["Y", "1b", 0, 0.5, 0], ["Br", "2m", 0.2558, 0, 0.6234], ["Br", "2n", 0.2267, 0.5, 0.6672], ["Br", "4o", 0.2516, 0.2819, 0.1434]], "relaxed_in": "r²SCAN+rVV10", "starting_structure": "a calculated one from the Alexandria database"}, "values": {"r²SCAN_gap_without_the_coupling_eV": 3.03, "r²SCAN_gap_with_the_coupling_eV": 2.42, "valence_top_at": "near k = (0.15, 0.5, −0.1)", "conduction_bottom_at": "zone-boundary point k = (0.5, 0, 0)", "valence_spin_splitting_meV": 0, "valence_spin_splitting_coefficient_α_eV_Å": 0, "conduction_spin_splitting_meV": 0, "conduction_spin_splitting_coefficient_α_eV_Å": 0}, "ground_state": {"method": "r²SCAN+rVV10", "program": "dft", "energy_above_hull_meV_per_atom": 63, "magnetic_order": "none"}, "notes_on_the_results": {"notes": ["Without the coupling, neither edge is a threefold level that lies clear of the other bands, so no split-off energy is given."]}, "run_times": {"this_property": ["r²SCAN single point, 2 runs (12 atoms): 11 s (24 k-points) and 27 s (96 k-points) on 4 vCPUs (Intel Xeon).", "r²SCAN single point with band energies, 2 runs (12 atoms, 24 k-points): 10 s (bands at 71 k-points) and 10 s (bands at 61 k-points) on 16 vCPUs (Intel Xeon).", "r²SCAN single point with band energies (12 atoms, 24 k-points, bands at 20 k-points): 17 s on 4 vCPUs (Intel Xeon).", "r²SCAN+SOC single point with band energies (12 atoms, 24 k-points, with a search for the band edges over many further k-points): 8 s on 16 vCPUs (AMD EPYC).", "Together these used 11 vCPU-minutes."]}}